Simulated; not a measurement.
{"formula": "Sc2FeZnC", "space_group": "P4/mmm", "property": "surface energy and work function", "of": {"face": "(0 0 1)", "termination": "half a plane of FeZn, with Sc2C at 1.84 Å beneath it as cut"}, "method": {"name": "r²SCAN on a slab", "program": "dft", "known_error": "In our r²SCAN tests on four faces of Fe and Ni, work functions were 0.25 to 1.0 eV too low, and Fe's mean surface energy matched measurement; other magnets' are untested."}, "notes": ["The slab was started in the crystal's magnetic order, and no other was tried at the face.", "The surface stress is rough: in our test on one face of a metal, it went from 0.8 to 1.9 N/m with the mesh and the thickness.", "The moments are sizes, for each element's outermost atoms, however deep those lie. Each is within a sphere whose radius is about 0.4 of its atom's shortest bond, so a change in that bond at the face changes the value by that alone.", "The cut leaves half of one plane on each side, and a face that ends in a whole plane can have very different values.", "The cut breaks 19.3 Sc–Fe (2.93 Å), 19.3 Sc–Zn (2.93 Å), 9.6 Fe–Zn (3.22 Å) and 4.8 Fe–C (1.84 Å) bonds per nm², for the two new faces together.", "The slab is bare and stoichiometric. A learned potential (PET-OMat) chose its cut and starting positions, from which r²SCAN relaxed it. A reconstruction may have been missed, and no other thickness was tried.", "The remaining notes are on the crystal's structure and ground state.", "r²SCAN puts the magnetic metals Cr, Fe and Co too low in energy beside many of their compounds, so one that has been made can seem unstable, most of all where that element is among its competing phases.", "r²SCAN can give a metal moments that are too large, or that the real one lacks, and can choose the wrong order."], "structure": {"cell": {"a": 4.556, "c": 3.685}, "sites": [["Sc", "2e", 0, 0.5, 0.5], ["Fe", "1a", 0, 0, 0], ["Zn", "1c", 0.5, 0.5, 0], ["C", "1b", 0, 0, 0.5]], "relaxed_in": "r²SCAN", "starting_structure": "a calculated one from the Open Quantum Materials Database", "slab": {"atoms": 40, "thickness_A": 14.7, "surface_cell": {"a": 4.56, "b": 9.11, "gamma": 90.0}}}, "values": {"surface_energy_J_per_m2": 2.02, "work_function_eV": 3.87, "tensile_surface_stress_averaged_over_directions_N_per_m": 0.3, "outer_atoms_move_out_from_slab_middle_A": {"Fe": -0.03, "Zn": 0.0}, "moment_within_spheres_of_topmost_atoms_μB": {"Fe": 2.44}, "their_moment_within_spheres_in_the_crystal_μB": {"Fe": 1.84}}, "ground_state": {"method": "r²SCAN", "program": "dft", "energy_above_hull_meV_per_atom": 45, "magnetic_order": "antiferromagnetic"}, "notes_on_the_results": {"notes": ["Another cut of this face gives 1.94 J/m², as the mean of its two sides."]}, "run_times": {"this_property": ["The learned potential PET-OMat, first guess at the structure, which DFT may not use (10 atoms): 8 s on 4 vCPUs (Intel Xeon).", "The learned potential PET-OMat, screening and relaxations of candidate slabs, 3 runs (at most 96 atoms): from 69 s (1 face) to 3.8 min (12 faces) on 16 vCPUs (AMD EPYC), summing to 6.6 min.", "r²SCAN relaxation in a fixed cell, 5 runs (spin-polarised, cell with vacuum): from 52 s (20 atoms, 64 k-points, 5 steps) to 1.9 min (40 atoms, 30 k-points, 5 steps) on 16 vCPUs (AMD EPYC), summing to 8.0 min.", "r²SCAN single point, 9 runs (spin-polarised): from 18 s (10 atoms, 1,296 k-points) to 2.8 min (30 atoms, 96 k-points, cell with vacuum) on 16 vCPUs, summing to 13 min.", "Together these used 7.5 vCPU-hours.", "These runs were for 5 cuts of its faces together."]}}